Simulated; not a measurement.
{"formula": "KCo2RhCl8", "space_group": "R-3", "property": "magnetic ground state among collinear orders", "method": {"name": "r²SCAN+U+rVV10 (U = 2.3 eV on Co)", "program": "dft", "known_error": "On oxides and halides with a U in our tests, it told rightly whether a magnet has a net moment or is an antiferromagnet in 158 of 184, missed measured ordered moments by 0.3 μB on average, and gave an order to 10 of 11 that really have none. Its competing phases and elements may have used any of our builds. Put on one zero, their energies agreed within 0.13 meV per atom in nine of ten, but about one magnetic run in fifty ended in another state."}, "notes": ["The moments are spins alone, and a site's is that within a sphere whose radius is about 0.4 of its atom's shortest bond.", "A label such as Cl1 counts that element's sites, in the structure's order.", "In our tests on five chlorides and bromides, the gap in r²SCAN with a U was up to 1.5 eV too narrow."], "caution": "Some of these results are doubtful; see the notes after them.", "structure": {"cell": {"a": 6.066, "c": 26.396}, "sites": [["K", "3a", 0, 0, 0], ["Co", "6c", 0, 0, 0.2412], ["Rh", "3b", 0, 0, 0.5], ["Cl", "6c", 0, 0, 0.3247], ["Cl", "18f", 0.0295, 0.3282, 0.5517]], "relaxed_in": "r²SCAN+U+rVV10 (U = 2.3 eV on Co)", "starting_structure": "a calculated one from the Alexandria database"}, "values": {"magnetic_order": "ferromagnetic", "kind_of_order_is_decided_in_this_method": false, "net_moment_μB_per_formula_unit": 6.0, "magnetisation_T": 0.25, "site_moments_μB": {"Co": 2.54, "Rh": 0.04, "Cl1": 0.07, "Cl2": 0.04}, "list_of_orders": [{"order": "parallel spins", "energy_meV_per_magnetic_atom": 0}, {"order": "spins opposed in 2/3 of the Co–Co pairs at 5.27 Å and 1/3 at 5.99 Å", "energy_meV_per_magnetic_atom": 0.2}, {"order": "spins opposed in none of the Co–Co pairs at 5.27 Å and all at 5.99 Å", "energy_meV_per_magnetic_atom": 0.2}, {"order": "spins opposed in 2/3 of the Co–Co pairs at 5.27 Å and 2/3 at 5.99 Å", "energy_meV_per_magnetic_atom": 0.2}, {"order": "spins opposed in all of the Co–Co pairs at 5.27 Å and none at 5.99 Å", "energy_meV_per_magnetic_atom": 0.2}]}, "ground_state": {"method": "r²SCAN+U+rVV10", "program": "dft", "energy_above_hull_meV_per_atom": 79}, "notes_on_the_results": {"notes": ["By their coarse meshes of k-points, the list's energies can be several meV off.", "The lowest orders that were compared lie within 1 meV per magnetic atom of each other, so in this method the crystal would order only below about 10 K, if at all, unless other pairs of spins couple more strongly.", "The magnetic order is undecided, since the lowest states are too close to rank with confidence. One of them has opposed spins and no net moment, and the values are for another.", "This is the lowest state found from 14 collinear starts. The list's distances and energies, per Co, are from rougher runs with fewer k-points, on the structure relaxed from parallel spins. With the full k-points, and relaxed only where that promised a gain, the best other state lies 0.2 meV per Co higher. In the rougher runs, an opposed order at +0.5 meV per Co has a gap in r²SCAN+U+rVV10 that is 0.10 eV wider than parallel spins'. The list leaves out further states, from +0.5 up.", "The electrons with a U may settle in several states, and this is the lowest that a search found in this cell."]}}